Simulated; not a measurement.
{"formula": "Rh2MnSn", "space_group": "Fm-3m", "property": "Mössbauer parameters", "of": {"nucleus": "119Sn"}, "method": {"name": "r²SCAN", "program": "dft", "known_error": "In our tests its isomer shifts missed 27 measured ones by 0.12 mm/s on average, and its splittings were typically a quarter off, and too large for tin(II)."}, "notes": ["The parameters are for atoms at rest.", "The hyperfine field rests on the calculated magnetic order, leaves out its orbital and dipolar parts, and isn't given as a value. At Sb in Pd₂MnSb it was 15% too large (Phys. Rev. C 13, OSTI 7362589).", "The isomer shift is against CaSnO₃ or SnO₂, from the density at the nucleus by a straight line that is fitted to measured shifts. How well it ranks similar crystals hasn't been tested.", "The values leave out spin–orbit coupling.", "The remaining notes are on the crystal's structure and ground state.", "r²SCAN can give a metal moments that are too large, or that the real one lacks, and can choose the wrong order."], "structure": {"cell": {"a": 6.253}, "sites": [["Rh", "8c", 0.25, 0.25, 0.25], ["Mn", "4a", 0, 0, 0], ["Sn", "4b", 0.5, 0.5, 0.5]], "relaxed_in": "r²SCAN", "starting_structure": "a measured one from the Crystallography Open Database"}, "values": {"sites": {"Sn": {"isomer_shift_mm_per_s": 1.25, "quadrupole_splitting_mm_per_s": 0, "contact_hyperfine_field_T": null}}}, "ground_state": {"method": "r²SCAN", "program": "dft", "energy_above_hull_meV_per_atom": 0, "magnetic_order": "ferromagnetic"}, "notes_on_the_results": {"notes": ["At Sn the calculation gives a contact hyperfine field of +13.6 T, counted as positive along the crystal's net spin moment.", "By Löwdin's projections, Sn's valence shell holds 1.33 s and 2.95 p electrons. These counts move charge from anions to cations, so they compare only between sites with like neighbours, and to about 0.03 electron. In a few test crystals an s electron was worth about +3.6 mm/s of shift, and a p electron −0.4."]}, "run_times": {"this_property": ["r²SCAN single point with electric field gradients (4 atoms, 25×25×25 k-mesh, spin-polarised): 18 s on 16 vCPUs (AMD EPYC).", "r²SCAN single point with electric field gradients (4 atoms, 19×19×19 k-mesh, spin-polarised): 29 s on 4 vCPUs (AMD EPYC).", "r²SCAN single point (4 atoms, 15×15×15 k-mesh, spin-polarised): 19 s on 4 vCPUs (AMD EPYC).", "Together these used 8.0 vCPU-minutes."]}}